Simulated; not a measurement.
{"material": "P-3m1 PtSe₂(0001) on I4/mcm Hf₂Si(101)", "family": "joints between two conductors", "design": {"substrate": "Hf2Si", "film": "PtSe2", "fit": 1}, "method": "One abrupt interface between two stoichiometric slabs in vacuum, at 0 K, with the film strained to the substrate. Indices are on the axes of each space group's standard setting. Each crystal was relaxed beforehand in r²SCAN+rVV10 in VASP. The learned potential PET-MAD ranked its faces and endings, and with D3 chose the arrangement, and but for magnetic metals and some other magnets set the film's thinning and inner displacements and each slab's far face, which DFT holds as they are. r²SCAN+rVV10 in our DFT code (PAW, 480 eV, dipole correction) relaxed up to 6 Å on each side of the interface, and the same atoms of each slab alone, for up to three pairs of endings. The values are those of the pair with the highest work of separation less the cost of its two cuts, which is the potential's less what the bare slabs gain in DFT.", "check_against_measurements": {"summary": "The works were compared with published values for 30 pairs. The 6 pairs of solid elements, whose values rest on estimated surface energies, were 0.27 J/m² off (root mean square), but the 24 of a metal on a carbide, nitride or boride, mostly measured as liquid drops and then raised by 28% (the median by which the solid metals' calculated surface energies exceed their liquids' measured surface tensions), were 1.3 J/m² too high on average, and their differences hardly beat predicting none (1.15 against 1.26 J/m²). The work functions of 41 faces, nearly all of elements, were 0.31 eV off, and 0.11 eV too low on average. Works between other compounds, and the distance, are unchecked. About a fifth of the library was added after this comparison: most of its magnets, ordered alloys and semimetals, every crystal of over 24 atoms, and those with Pr, Nd or a noble gas.", "properties": {"work of separation": {"bar": "missed, with an error in a change of 1.18 J/m², against a bar of 0.45 and 1.44 for predicting no change", "least_change_taken_as_resolved": "1.45 J/m²"}, "contact potential": {"bar": "missed, with an error in a change of 0.41 eV, against a bar of 0.30 and 0.82 for predicting no change", "least_change_taken_as_resolved": "0.45 eV"}}}, "warnings": ["Nothing tests how far the two crystals would react in time, or whether this interface could be grown. Other faces, endings or oxygen contents can give very different values."], "caution": "Some of these results are doubtful; see the notes after them.", "substrate": {"formula": "Hf2Si", "space_group": "I4/mcm", "lattice_lengths_A": [6.538, 6.538, 5.157], "face": "(101)", "cells_in_the_ending": 1, "outer_planes_before_relaxing": "Hf, Si at 0.4 Å, Hf at 0.8 Å, Hf at 2.0 Å", "on_the_relaxed_bare_face": "each element's outermost atom lies at a depth of 0.0 Å for Hf and 0.2 Å for Si", "bare_work_function_eV": 3.5}, "film": {"formula": "PtSe2", "space_group": "P-3m1", "lattice_lengths_A": [3.73, 3.73, 5.346], "face": "(0001)", "cells_in_the_ending": 1, "outer_planes_before_relaxing": "Se, Pt at 1.3 Å, Se at 2.6 Å", "on_the_relaxed_bare_face": "each element's outermost atom lies at a depth of 0.0 Å for Se and 1.3 Å for Pt", "note": "The lattice lengths are the unstrained crystal's, and the bare levels the strained film's.", "bare_work_function_eV": 4.94}, "fit": "7 cells of PtSe₂(0001) on 3 of Hf₂Si(101), with [1-100] along [010], in 81.7 Å² and 117 atoms; the film is strained by +1.2% and −4.3% in the plane and +2.8% along its normal", "values": {"work_of_separation_J_per_m2": 1.96, "shortest_distance_across_A": 2.43, "contact_potential_eV": 1.44}, "standard_errors": {"contact_potential_eV": 0.17}, "definitions": {"work_of_separation_J_per_m2": "The energy to part the interface into two relaxed slabs, with the film still strained.", "shortest_distance_across_A": "The shortest distance between an atom of the substrate and one of the film.", "contact_potential_eV": "The film's work function less the substrate's, on the bare faces that join.", "standard_errors": "Rough allowances for tied endings, a field in a slab, charge in r²SCAN's bands or a semimetal's gap on the k-mesh. They aren't statistical, and leave out the method's own error."}, "search": ["the learned potential PET-MAD, with D3's dispersion, relaxed 32 placings, and has a work of separation of 2.04 J/m² for this one", "Hf₂Si ends, before relaxing and in one cell of its face, in Hf, Si at 0.4 Å, Hf at 0.8 Å, Hf at 2.0 Å", "PtSe₂ ends, before relaxing and in one cell of its face, in Se, Pt at 1.3 Å, Se at 2.6 Å"], "other_endings": [], "bonding": "shortest distance across 2.43 Å (Se–Si, the film's atom first); contacts within 1.17 times their covalent radii and 0.7 Å of both atoms' shortest: Se–Si 1.2 per nm² at 2.43 Å, Se–Hf 22.0 per nm² at 2.53–3.13 Å, Pt–Hf 1.2 per nm² at 3.30 Å", "structure": {"cell_A": [[-4.037, 5.142, 0.0], [-7.805, -10.284, 0.0], [0.0, 0.0, 40.32]], "symbols": "Hf Si Hf Hf Si Hf Hf Si Hf Hf Si Hf Hf Si Hf Hf Si Hf Hf Si Hf Hf Si Hf Hf Si Hf Hf Si Hf Hf Si Hf Hf Si Hf Hf Si Hf Hf Si Hf Hf Si Hf Hf Si Hf Hf Si Hf Hf Si Hf Se Pt Se Se Pt Se Se Pt Se Se Pt Se Se Pt Se Se Pt Se Se Pt Se Se Pt Se Se Pt Se Se Pt Se Se Pt Se Se Pt Se Se Pt Se Se Pt Se Se Pt Se Se Pt Se Se Pt Se Se Pt Se Se Pt Se Se Pt Se Se Pt Se", "substrate_atoms": 54, "positions_from_the_learned_potential_A": [[-2.28, -0.44, 7.12], [-6.15, -4.91, 7.27], [-4.86, -2.51, 7.83], [-6.31, 2.05, 8.98], [-0.88, -0.7, 9.41], [-4.78, -5.07, 9.76], [-4.8, -2.46, 11.04], [-2.15, -1.69, 11.42], [-6.07, 0.69, 11.82], [-4.79, -5.05, 13.05], [-3.41, -2.66, 13.46], [-4.81, 3.23, 13.85], [-6.09, 0.72, 15.12], [-4.69, -3.67, 15.51], [-3.31, -1.29, 15.86], [-4.6, 3.19, 17.2], [-6.04, -4.64, 17.31], [-3.42, -3.98, 17.97], [-8.83, -5.58, 7.12], [-4.89, 0.24, 7.27], [-3.61, 2.63, 7.83], [-8.82, -8.23, 8.98], [-7.43, -5.84, 9.41], [-3.52, 0.08, 9.76], [-3.55, 2.68, 11.04], [-8.7, -6.83, 11.42], [-0.77, 0.69, 11.82], [-3.54, 0.08, 13.08], [-2.15, 2.46, 13.45], [-7.31, -7.07, 13.82], [-0.78, 0.71, 15.12], [-3.4, 1.43, 15.53], [-9.73, -6.47, 15.83], [-7.2, -7.14, 17.27], [-4.76, 0.51, 17.44], [-2.06, 1.12, 18.03], [-7.57, -0.44, 7.12], [-11.44, -4.91, 7.27], [-6.12, -7.65, 7.83], [-7.57, -3.09, 8.98], [-6.18, -0.7, 9.41], [-10.07, -5.07, 9.76], [-6.06, -7.61, 11.04], [-7.45, -1.69, 11.42], [-7.32, -4.45, 11.82], [-10.09, -5.07, 13.05], [-8.71, -2.67, 13.42], [-6.07, -1.89, 13.84], [-7.33, -4.44, 15.0], [-9.97, -3.68, 15.45], [-8.6, -1.25, 15.76], [-6.01, -1.96, 17.22], [-11.16, -4.75, 17.35], [-8.58, -3.97, 17.77], [-9.83, -2.96, 33.2], [-7.73, -2.74, 31.85], [-5.01, -6.21, 30.53], [-9.71, -3.11, 27.78], [-7.61, -2.89, 26.44], [-4.89, -6.35, 25.1], [-9.59, -3.33, 22.44], [-7.5, -3.17, 21.16], [-8.34, -1.48, 18.55], [-0.79, -0.02, 33.2], [-10.53, -4.95, 31.85], [-7.81, -8.41, 30.53], [-0.67, -0.17, 27.78], [-10.42, -5.09, 26.44], [-7.7, -8.55, 25.1], [-0.7, -0.23, 22.31], [-10.38, -5.29, 21.12], [-7.61, -8.62, 19.72], [-9.21, -6.63, 33.2], [-7.11, -6.42, 31.85], [-8.43, -4.74, 30.53], [-9.09, -6.78, 27.78], [-6.99, -6.56, 26.44], [-8.32, -4.88, 25.1], [-9.19, -6.83, 22.69], [-6.89, -6.8, 21.33], [-8.18, -5.24, 19.94], [-3.6, -2.22, 33.2], [-5.53, 3.13, 31.85], [-2.82, -0.33, 30.53], [-3.48, -2.37, 27.78], [-5.42, 2.99, 26.44], [-2.7, -0.47, 25.1], [-3.3, -2.49, 22.64], [-5.33, 2.78, 21.3], [-2.65, -1.44, 18.62], [-4.21, 1.45, 33.2], [-2.11, 1.66, 31.85], [-3.43, 3.34, 30.53], [-4.09, 1.3, 27.78], [-2.0, 1.52, 26.44], [-3.32, 3.2, 25.1], [-3.81, 1.05, 22.56], [-1.99, 1.34, 20.91], [-3.38, 3.03, 19.7], [-6.41, -4.43, 33.2], [-4.3, -4.21, 31.85], [-5.62, -2.53, 30.53], [-6.28, -4.58, 27.78], [-4.19, -4.36, 26.44], [-5.51, -2.67, 25.1], [-6.11, -4.9, 22.63], [-4.09, -4.64, 21.28], [-5.32, -2.79, 19.91], [-7.02, -0.75, 33.2], [-4.92, -0.54, 31.85], [-6.24, 1.14, 30.53], [-6.9, -0.9, 27.78], [-4.8, -0.69, 26.44], [-6.13, 1.0, 25.1], [-6.97, -1.22, 22.53], [-4.6, -0.91, 21.38], [-5.96, 0.72, 20.12]], "relaxed_positions_A": [[-2.28, -0.44, 7.12], [-6.15, -4.91, 7.27], [-4.86, -2.51, 7.83], [-6.31, 2.05, 8.98], [-0.88, -0.7, 9.41], [-4.78, -5.07, 9.76], [-4.8, -2.46, 11.04], [-2.15, -1.69, 11.42], [-6.07, 0.69, 11.82], [-4.8, -5.06, 13.07], [-3.43, -2.67, 13.45], [-4.82, 3.23, 13.85], [-6.13, 0.72, 15.11], [-4.71, -3.66, 15.52], [-3.31, -1.31, 15.86], [-4.65, 3.11, 17.2], [-6.04, -4.63, 17.33], [-3.4, -3.95, 17.99], [-8.83, -5.58, 7.12], [-4.89, 0.24, 7.27], [-3.61, 2.63, 7.83], [-8.82, -8.23, 8.98], [-7.43, -5.84, 9.41], [-3.52, 0.08, 9.76], [-3.55, 2.68, 11.04], [-8.7, -6.83, 11.42], [-0.77, 0.69, 11.82], [-3.54, 0.07, 13.08], [-2.16, 2.45, 13.45], [-7.32, -7.07, 13.83], [-0.81, 0.71, 15.1], [-3.44, 1.41, 15.52], [-9.73, -6.5, 15.82], [-7.23, -7.12, 17.3], [-4.78, 0.43, 17.42], [-2.05, 1.09, 17.98], [-7.57, -0.44, 7.12], [-11.44, -4.91, 7.27], [-6.12, -7.65, 7.83], [-7.57, -3.09, 8.98], [-6.18, -0.7, 9.41], [-10.07, -5.07, 9.76], [-6.06, -7.61, 11.04], [-7.45, -1.69, 11.42], [-7.32, -4.45, 11.82], [-10.09, -5.08, 13.11], [-8.72, -2.68, 13.42], [-6.09, -1.9, 13.84], [-7.37, -4.44, 15.06], [-9.98, -3.67, 15.51], [-8.63, -1.26, 15.75], [-6.08, -1.96, 17.19], [-11.19, -4.83, 17.3], [-8.62, -3.96, 17.92], [-9.92, -3.48, 33.55], [-7.82, -3.27, 32.2], [-5.1, -6.73, 30.88], [-9.8, -3.63, 28.13], [-7.7, -3.42, 26.79], [-4.98, -6.87, 25.45], [-9.33, -3.91, 22.29], [-7.28, -3.72, 20.93], [-8.45, -1.42, 18.54], [-0.88, -0.55, 33.55], [-10.62, -5.48, 32.2], [-7.9, -8.94, 30.88], [-0.76, -0.7, 28.13], [-10.51, -5.62, 26.79], [-7.79, -9.08, 25.45], [-0.19, -0.77, 22.64], [-10.18, -5.91, 21.02], [-7.42, -9.11, 19.55], [-9.3, -7.16, 33.55], [-7.2, -6.94, 32.2], [-8.52, -5.27, 30.88], [-9.18, -7.31, 28.13], [-7.08, -7.09, 26.79], [-8.41, -5.4, 25.45], [-9.03, -7.66, 22.39], [-6.71, -7.33, 21.29], [-8.03, -5.79, 19.68], [-3.69, -2.75, 33.55], [-5.62, 2.61, 32.2], [-2.91, -0.86, 30.88], [-3.57, -2.9, 28.13], [-5.51, 2.46, 26.79], [-2.79, -1.0, 25.45], [-3.48, -2.79, 22.74], [-5.38, 2.53, 21.58], [-2.62, -1.44, 18.62], [-4.3, 0.92, 33.55], [-2.2, 1.14, 32.2], [-3.52, 2.82, 30.88], [-4.18, 0.77, 28.13], [-2.08, 0.99, 26.79], [-3.41, 2.68, 25.45], [-4.18, 0.8, 22.92], [-2.1, 0.43, 21.88], [-3.44, 2.61, 19.63], [-6.5, -4.95, 33.55], [-4.39, -4.74, 32.2], [-5.71, -3.06, 30.88], [-6.37, -5.1, 28.13], [-4.28, -4.89, 26.79], [-5.6, -3.2, 25.45], [-6.18, -5.45, 22.78], [-3.99, -5.06, 21.96], [-5.29, -2.81, 19.69], [-7.11, -1.28, 33.55], [-5.01, -1.07, 32.2], [-6.33, 0.61, 30.88], [-6.99, -1.43, 28.13], [-4.89, -1.21, 26.79], [-6.22, 0.47, 25.45], [-6.86, -1.94, 22.5], [-4.68, -1.13, 21.51], [-6.21, 0.57, 20.38]], "largest_force_eV_per_A": 0.056}, "notes_on_the_results": {"warnings": ["PtSe₂ has few states at its Fermi level, which its faces, strain or doping can therefore move, and it's calculated without spin–orbit coupling. On this k-mesh its slab shows a gap of 0.34 eV, within which that level is unsure, and the standard errors allow half of it.", "The joined cell has rearranged, moving an atom of Se in PtSe₂ by 1.6 Å, and another search could end elsewhere.", "The crystals have begun to react or mix, and the values include that. These atoms have lost at least half of their shortest bonds to their own crystal, and are bonded to the other: 2 Se of PtSe₂ (from Pt to Hf).", "The calculated cell of PtSe₂ differs in shape from its measured one by over 5%, so the fit and the strains may not be the real crystal's."]}, "run_times": ["structure search with the learned potential PET-MAD and D3 (117 atoms): 161 s on 16 vCPUs (AMD EPYC).", "r²SCAN+rVV10 relaxation of a slab in our DFT code, 4 runs (54 to 117 atoms): 88 to 3,674 s each on 16 vCPUs (Intel Xeon).", "r²SCAN+rVV10 single point of a slab in our DFT code (117 atoms): 923 s on 60 vCPUs (AMD EPYC).", "r²SCAN+rVV10 single point of a slab in our DFT code, 2 runs (54 to 63 atoms): 143 to 435 s each on 16 vCPUs (AMD EPYC, Intel Xeon)."]}